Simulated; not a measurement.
{"formula": "LaNiC2", "space_group": "Amm2", "property": "relaxed structure and ground state", "method": {"name": "r²SCAN", "program": "dft", "in_general": "The crystal is relaxed with density functional theory in a plane-wave PAW code, using r²SCAN, a meta-GGA functional, with spin. DFT starts from a learned potential's guess (PET-MAD or PET-OMat) where that lies near the starting structure, and from the starting structure too where the guess goes far. A few collinear magnetic orders are tried wherever a moment survives, and the relaxation keeps the starting symmetry unless such an order lowers it. All this is at 0 K, for perfectly ordered crystals, without zero-point energy, spin–orbit coupling, a Hubbard U or long-range dispersion forces."}, "structure": {"cell": {"a": 4.012, "b": 4.535, "c": 6.115}, "sites": [["La", "2a", 0, 0, 0], ["Ni", "2b", 0.5, 0, 0.389], ["C", "4e", 0.5, 0.1495, 0.6986]], "relaxed_in": "r²SCAN", "starting_structure": "a calculated one from the Materials Project", "before_relaxation": {"space_group": "Amm2", "cell": {"a": 3.997, "b": 4.539, "c": 6.119}, "sites": [["La", "2a", 0, 0, 0], ["Ni", "2b", 0.5, 0, 0.389], ["C", "4e", 0.5, 0.1496, 0.6991]]}}, "values": {"volume_Å3_per_atom": 13.91, "density_g_per_cm3": 6.61, "formation_energy_eV_per_atom": -0.342, "cohesive_energy_eV_per_atom": 6.3, "band_gap_eV": 0.0, "magnetic_order": "none"}, "notes_on_the_results": {"notes": ["Relaxed LaNiC₂: space group Amm2, 4 atoms in the primitive cell, 13.91 Å³ per atom, 6.61 g/cm³", "Neighbours: La has 8 C (4 at 2.81 and 4 at 2.83 Å), 6 Ni (4 at 3.10 and 2 at 3.11 Å) and 4 La at 3.81 Å. Ni has 4 C (2 at 1.97 and 2 at 2.01 Å) and 6 La (4 at 3.10 and 2 at 3.11 Å). C has 1 C at 1.36 Å, 2 Ni at 1.97 and 2.01 Å and 4 La (2 at 2.81 and 2 at 2.83 Å). The shortest Ni–Ni distance is 3.81 Å.", "Formation energy: −0.342 eV per atom, from double hcp La (space group P6_3/mmc), ferromagnetic fcc Ni (space group Fm-3m) and graphite (space group P6_3/mmc).", "Magnetism: no moments. No lower state came from starting with parallel or opposed spins. The first, coarse run had moments, which died in the relaxation.", "Band gap (r²SCAN): none, so it is a metal. The density of states at the Fermi level, averaged over about 0.1 eV, is 0.51 per eV per atom."]}, "run_times": {"this_calculation": ["r²SCAN single point, 9 runs: from 5 s (4 atoms, 576 k-points, light settings) to 18 s (8 atoms, 288 k-points, spin-polarised, light settings) on 4 vCPUs (AMD EPYC), summing to 1.7 min.", "r²SCAN relaxation, 2 runs (4 atoms): 11 s (640 k-points, spin-polarised, 6 steps) and 15 s (4,032 k-points, 5 steps) on 16 vCPUs (AMD EPYC).", "r²SCAN single point with band energies (4 atoms, 800 k-points, bands at 598 k-points): 18 s on 4 vCPUs (AMD EPYC).", "Together these used 15 vCPU-minutes."]}}